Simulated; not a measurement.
{"formula": "HfTeSe4", "space_group": "C2/m", "property": "refractive index and optical absorption", "method": {"name": "r²SCAN+rVV10 by independent particles, moved to HSE06's gap, without excitons, local fields, phonons or spin–orbit coupling", "program": "dft", "known_error": "In our tests on 54 crystals with direct gaps over 1.2 eV, it missed the refractive index measured below the gap by 3% on average, while Abbe numbers were about a quarter too high, and absorption near the edge was often only half the measured."}, "notes": ["Local fields would lower the index and the absorption most for light polarised perpendicular to its layers. In our tests on four layered semiconductors, that index less the one within the layers was 0.2 to 0.6 too high, so a large birefringence may be half the real one, and a small one many times too small or of the wrong sign. If p, d or f levels of Te form a band edge, spin–orbit coupling mixes them, which can shrink the spread between polarisations.", "The onsets share the error of HSE06's gap. In our tests on 150 semiconductors to which it gave 1 to 4 eV, HSE06 missed the measured gap by 0.3 eV on average, and was up to about 1 eV too narrow in ionic ones.", "Coordinates of k are in the reciprocal axes of the conventional cell.", "The remaining notes are on the crystal's structure and ground state.", "Without spin–orbit coupling, a narrow gap in r²SCAN+rVV10 of a compound of Sb, Te, Hg or Tl can be too wide as well as too narrow.", "With spin–orbit coupling a gap in r²SCAN+rVV10 is usually too narrow, so it needn't be nearer the real one than the gap without."], "caution": "Some of these results are doubtful; see the notes after them.", "structure": {"cell": {"a": 14.006, "b": 3.832, "c": 6.795, "beta": 118.46}, "sites": [["Hf", "2a", 0, 0, 0], ["Te", "2d", 0, 0.5, 0.5], ["Se", "4i", 0.1301, 0, 0.8101], ["Se", "4i", 0.375, 0, 0.7173]], "relaxed_in": "r²SCAN+rVV10", "starting_structure": "a calculated one from the Alexandria database"}, "values": {"refractive_index_at_long_wavelengths": 3.85, "electronic_permittivity": 14.8, "refractive_index_at_589_nm": 4.97, "refractive_index_at_589_nm_by_polarisation": {"at 9° from c": 4.83, "nearly perpendicular to the bc plane": 4.16, "along b": 5.95}, "birefringence_at_long_wavelengths": 1.014, "birefringence_at_589_nm": 1.784, "abbe_number": null, "onset_of_direct_absorption_at_1_per_μm_eV": 1.23, "onset_above_band_gap_eV": 0.21, "onset_of_direct_absorption_at_10_per_μm_eV": 1.66, "direct_absorption_at_589_nm_per_μm": 41, "efficiency_of_an_ideal_solar_cell_0.5_μm_thick_by_direct_absorption_percent": 26.7}, "ground_state": {"method": "r²SCAN+rVV10", "program": "dft", "energy_above_hull_meV_per_atom": 31, "magnetic_order": "none"}, "notes_on_the_results": {"notes": ["Every transition is moved up by 0.24 eV, which makes the least direct gap 1.02 eV, as in HSE06. That is also its band gap.", "The transition across r²SCAN+rVV10's least direct gap, at the zone-boundary point k = (0, 0, 0.5), is allowed: its Kane energy 2|p|²/m is 2.50 eV, as a mean over polarisations.", "Some polarisation reaches 1 per μm at 1.05 eV, and at 1.71 eV all of them do, a spread of 0.66 eV. The first polarisation lies at 14° from c and the last nearly perpendicular to the bc plane, 82° apart.", "Up to 8 eV, the mean ε₂, smoothed, has peaks of 21 at 2.3 eV, 19 at 3.3 eV and 7.0 at 5.7 eV.", "Light of 589 nm lies above the direct gap, so the index there is the real part of a complex one, which we haven't tested and which can change fast with the wavelength. The mean index doesn't rise from 656 nm to 486, where it is 4.97 and 3.64, so it has no Abbe number.", "Sunlight (AM1.5G) offers 47.4 mA/cm² above the band gap of 1.02 eV, of which a film 500 nm thick on a mirror, with no reflection at its front, absorbs 40.2. With only the radiative loss of a perfect absorber with that gap, a film's efficiency would be 26.7%.", "Spin–orbit coupling, which is left out, narrows the least direct gap by 0.16 eV, and may move the onsets by as much."]}, "run_times": {"this_property": ["HSE06 single point with band energies (6 atoms, 108 k-points, bands at 4 k-points): 34 s on 16 vCPUs (AMD EPYC).", "r²SCAN+rVV10 single point with independent-particle optics, 2 runs (6 atoms, 243 k-points): 26 s (1 k-point for the optics, 15 empty bands) and 7.9 min (35 empty bands) on 4 vCPUs (AMD EPYC).", "Together these used 42 vCPU-minutes."]}}